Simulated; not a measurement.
{"material": "amorphous Si₈₃Sr₁₇ oxynitride with 63% N", "family": "silicate glasses and oxynitrides", "design": {"base": "Si", "second": "Sr", "second_percent": 17, "third": null, "third_percent": 0, "fourth": null, "fourth_percent": 0, "nitrogen": 63}, "nominal_atomic_percent": {"N": 36.66, "O": 21.53, "Si": 34.7, "Sr": 7.11}, "method": "One cell of this glass, which learned potentials quenched from the melt and DFT then relaxed. One cell's values scatter about the glass's. Springs kept the hot anions from pairing. So fast a quench leaves more disorder than a real glass has, and the composition may really crystallise or unmix. VASP then calculated the cells in r²SCAN+rVV10 at one k-point, without spin. A cell counts as relaxed if no force is over 0.15 eV/Å. A learned potential proposes how the ions follow a strain or a field, and directions in which it slides are pinned. That can leave one cell's modulus a fifth too high. The moduli are Voigt's averages, an upper bound. Neighbours are counted within 1.32 times the cation's usual distance to its three nearest anions, and their means are over the cations. The mean bond length averages each kind of bond's median. The formation energy is from the elements' crystals and molecules, whose runs had their own cutoff and k-meshes, with no correction. The electrons' responses are plain r²SCAN's. The spectrum is of independent electrons on a finer mesh, with the empty bands raised by HSE06's shift. Tauc's line is fitted where α is 30,000 to 200,000 per cm, and no gap is given where it ends well below the cells' lowest transitions. The index is at 633 nm, from ε∞ in a finite field, with that spectrum's dispersion.", "check_against_measurements": {"summary": "Against measurements on dense films and bulk glasses of oxides and oxynitrides, this method's mean error, and its root-mean-square error in a change, were: density 1% low and 5% (45 cases); Young's modulus 18% low and 21% (29 cases); index 1% high and 3% (34 cases); dielectric constant κ 3% low and 37% (76 cases); Tauc gap 13% low and 23% (31 cases, and 1 with no value). Over amorphous materials of all sorts, they were 1% high and 2% for 50 bond lengths, and 1% high and 13% for 53 coordination numbers. No formation energy or thermal conductivity was compared.", "properties": {"density": {"bar": "met", "least_change_taken_as_resolved": "12%"}, "Young's modulus": {"bar": "missed, with an error in a change of 21% (23% among films), against a bar of 11% and 64% for predicting no change", "least_change_taken_as_resolved": "26%"}, "refractive index": {"bar": "missed, with an error in a change of 4.1% among films, against a bar of 3.5% and 19% for predicting no change", "least_change_taken_as_resolved": "7%"}, "dielectric constant κ": {"bar": "missed, with an error in a change of 37% (45% among films), against a bar of 15% and 90% for predicting no change", "least_change_taken_as_resolved": "45%"}, "Tauc gap": {"bar": "missed, with an error in a change of 23%, against a bar of 9% and 39% for predicting no change", "least_change_taken_as_resolved": "26%"}, "mean bond length": {"bar": "missed, with an error in a change of 2.7% among films, against a bar of 2% and 22% for predicting no change", "least_change_taken_as_resolved": "4%"}, "mean coordination number": {"bar": "missed, with an error in a change of 13% (15% among films), against a bar of 10% and 69% for predicting no change", "least_change_taken_as_resolved": "17%"}}}, "atoms_in_the_cell": {"N": 36, "O": 21, "Si": 34, "Sr": 7}, "density_g_per_cm3": 3.181, "youngs_modulus_gpa": 152.582, "mean_coordination": 4.463, "mean_bond_length_angstrom": 1.98, "formation_energy_ev_per_atom": -1.8, "bulk_modulus_gpa": 115.324, "shear_modulus_gpa": 59.626, "failures": [], "structure_from_the_learned_potential": {"cubic_cell_side_angstrom": 10.805, "positions_angstrom": {"N": [[10.697, 1.539, 3.779], [3.42, 8.097, 2.874], [8.072, 6.102, 1.382], [10.199, 7.584, 2.602], [2.867, 6.404, 5.166], [1.605, 7.583, 9.462], [0.298, 1.905, 10.756], [6.751, 2.346, 6.234], [1.653, 10.524, 9.906], [10.383, 10.142, 5.684], [5.23, 1.753, 3.813], [1.595, 8.777, 1.246], [2.921, 1.838, 8.247], [3.337, 0.158, 2.078], [6.279, 6.314, 7.427], [6.694, 4.048, 1.674], [0.242, 0.608, 8.074], [5.207, 3.809, 8.237], [5.328, 7.453, 4.716], [7.94, 4.254, 7.954], [10.256, 8.615, 7.975], [7.731, 2.441, 3.578], [5.47, 10.768, 6.348], [1.106, 9.751, 3.477], [3.744, 8.456, 10.653], [3.237, 6.108, 0.53], [9.742, 3.936, 2.548], [5.498, 6.894, 1.895], [6.978, 4.843, 5.199], [7.658, 8.293, 3.248], [9.112, 0.118, 10.093], [5.685, 9.778, 2.939], [9.12, 4.067, 10.659], [1.081, 4.414, 0.579], [8.336, 10.619, 7.511], [7.445, 0.021, 4.789]], "O": [[3.995, 6.215, 8.719], [4.687, 8.395, 7.194], [1.032, 4.596, 5.219], [9.263, 3.223, 5.265], [7.991, 0.027, 2.03], [3.259, 3.937, 2.054], [10.308, 10.215, 1.456], [3.351, 9.279, 5.174], [8.435, 8.607, 0.667], [7.013, 1.791, 8.943], [10.645, 3.81, 8.792], [9.833, 6.235, 9.078], [0.95, 6.434, 7.146], [8.856, 6.379, 6.585], [5.738, 1.379, 1.475], [7.171, 8.526, 6.399], [2.658, 4.358, 7.274], [3.351, 3.784, 10.025], [2.868, 10.147, 7.529], [6.639, 10.091, 9.583], [6.145, 5.758, 10.194]], "Si": [[7.606, 5.442, 6.648], [0.018, 0.593, 9.845], [5.935, 8.038, 3.188], [0.261, 7.236, 8.417], [3.93, 7.42, 1.341], [9.481, 2.713, 3.651], [6.44, 5.684, 1.039], [3.15, 6.964, 9.854], [7.622, 3.329, 5.099], [5.83, 7.577, 6.38], [6.701, 2.987, 7.862], [2.006, 0.466, 8.342], [8.63, 7.567, 1.999], [1.938, 5.476, 6.223], [10.805, 3.499, 10.514], [4.086, 9.767, 6.552], [9.245, 4.664, 9.05], [2.74, 4.47, 0.587], [3.596, 7.754, 4.578], [2.009, 8.968, 10.447], [5.446, 5.471, 8.687], [8.842, 10.198, 0.794], [7.188, 10.149, 6.331], [8.597, 4.443, 1.442], [10.069, 10.151, 7.322], [6.086, 1.149, 5.21], [3.465, 3.396, 8.417], [7.356, 10.022, 3.301], [4.864, 0.46, 2.641], [0.161, 0.041, 4.37], [7.744, 0.31, 9.04], [6.422, 2.528, 2.488], [2.533, 9.56, 2.492], [0.227, 8.953, 2.183]], "Sr": [[1.574, 2.009, 1.978], [4.6, 0.293, 10.222], [10.212, 7.647, 5.335], [0.405, 2.785, 6.647], [0.926, 5.475, 2.844], [7.981, 7.979, 8.923], [4.656, 4.747, 4.09]]}}, "structure_relaxed_by_dft": {"cubic_cell_side_angstrom": 10.793, "positions_angstrom": {"N": [[10.715, 1.558, 3.818], [3.435, 8.099, 2.853], [8.068, 6.096, 1.387], [10.187, 7.58, 2.614], [2.812, 6.434, 5.141], [1.596, 7.568, 9.449], [0.313, 1.909, 10.737], [6.748, 2.355, 6.228], [1.637, 10.506, 9.878], [10.351, 10.111, 5.675], [5.234, 1.745, 3.804], [1.584, 8.77, 1.242], [2.898, 1.834, 8.191], [3.338, 0.157, 2.034], [6.279, 6.311, 7.431], [6.705, 4.03, 1.663], [0.218, 0.618, 8.056], [5.202, 3.801, 8.224], [5.307, 7.429, 4.71], [7.934, 4.244, 7.947], [10.23, 8.603, 7.978], [7.732, 2.446, 3.585], [5.466, 10.759, 6.359], [1.112, 9.753, 3.475], [3.729, 8.432, 10.626], [3.269, 6.077, 0.515], [9.741, 3.935, 2.551], [5.498, 6.884, 1.887], [6.967, 4.853, 5.198], [7.64, 8.286, 3.241], [9.096, 0.128, 10.091], [5.673, 9.777, 2.949], [9.121, 4.06, 10.651], [1.104, 4.41, 0.582], [8.314, 10.592, 7.52], [7.434, 0.015, 4.794]], "O": [[3.98, 6.191, 8.697], [4.665, 8.378, 7.182], [1.044, 4.57, 5.2], [9.263, 3.243, 5.275], [7.965, 0.041, 2.03], [3.292, 3.905, 2.052], [10.288, 10.216, 1.472], [3.366, 9.299, 5.144], [8.44, 8.599, 0.665], [6.982, 1.782, 8.936], [10.652, 3.817, 8.789], [9.81, 6.234, 9.083], [0.93, 6.398, 7.148], [8.867, 6.372, 6.582], [5.73, 1.382, 1.46], [7.158, 8.507, 6.392], [2.668, 4.357, 7.25], [3.355, 3.733, 10.014], [2.835, 10.131, 7.493], [6.616, 10.084, 9.619], [6.15, 5.748, 10.175]], "Si": [[7.609, 5.443, 6.644], [0.008, 0.6, 9.833], [5.915, 8.035, 3.182], [0.248, 7.222, 8.416], [3.939, 7.405, 1.323], [9.483, 2.722, 3.665], [6.44, 5.674, 1.038], [3.139, 6.946, 9.832], [7.618, 3.339, 5.096], [5.813, 7.558, 6.371], [6.696, 2.984, 7.852], [1.98, 0.459, 8.315], [8.62, 7.56, 2.005], [1.931, 5.474, 6.208], [0.016, 3.504, 10.505], [4.081, 9.762, 6.545], [9.235, 4.657, 9.046], [2.765, 4.449, 0.588], [3.587, 7.763, 4.559], [2.005, 8.956, 10.433], [5.441, 5.462, 8.677], [8.822, 10.198, 0.801], [7.177, 10.127, 6.33], [8.59, 4.433, 1.443], [10.043, 10.134, 7.319], [6.088, 1.152, 5.209], [3.463, 3.384, 8.394], [7.345, 10.01, 3.307], [4.853, 0.46, 2.632], [0.164, 0.041, 4.379], [7.723, 0.305, 9.044], [6.421, 2.519, 2.487], [2.531, 9.555, 2.48], [0.227, 8.948, 2.187]], "Sr": [[1.569, 1.995, 1.972], [4.579, 0.357, 10.207], [10.252, 7.621, 5.324], [0.411, 2.789, 6.655], [0.932, 5.486, 2.83], [7.949, 7.96, 8.938], [4.648, 4.748, 4.091]]}}, "run_times": ["melt and quench on the learned potential PET-MAD-S 1.6 (with VASP's single points, to correct its pressure), 6 runs (98 atoms): 2,588 to 6,222 s each on 4 vCPUs (AMD EPYC, Intel Xeon).", "r²SCAN+rVV10 relaxation in VASP, 6 runs (98 atoms): 203 to 602 s each on 16 vCPUs (AMD EPYC).", "r²SCAN response to a field in VASP, 4 runs (98 atoms): 977 to 1,237 s each on 16 vCPUs (AMD EPYC, Intel Xeon).", "r²SCAN+rVV10 force constants in VASP, 4 runs (98 atoms): 437 to 804 s each on 16 vCPUs (AMD EPYC, Intel Xeon).", "r²SCAN+rVV10 elastic constants in VASP, 6 runs (98 atoms): 571 to 799 s each on 16 vCPUs (AMD EPYC, Intel Xeon).", "HSE06 levels in VASP, 4 runs (98 atoms): 126 to 181 s each on 16 vCPUs (AMD EPYC).", "r²SCAN optical spectrum in VASP, 4 runs (98 atoms): 369 to 666 s each on 16 vCPUs (AMD EPYC, Intel Xeon)."]}